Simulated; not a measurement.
{"formula": "Al6C3N2", "space_group": "R-3m", "property": "surface energy and work function", "of": {"face": "(0 0 0 1)", "termination": "Al, with C at 0.37 Å beneath it as cut"}, "method": {"name": "r²SCAN on a slab", "program": "dft", "known_error": "In our r²SCAN tests, work functions were 0.2 eV too low on average and up to 0.7 (37 faces of 16 crystals), and five elements' mean surface energies within 21% of measurement; compounds' are untested."}, "notes": ["The surface stress is rough: in our test on one face of a metal, it went from 0.8 to 1.9 N/m with the mesh and the thickness.", "The cut breaks 21.8 Al–C (2.19 Å) bonds per nm², for the two new faces together.", "The slab is bare and stoichiometric. A learned potential (PET-OMat) chose its cut and starting positions, from which r²SCAN relaxed it. A reconstruction may have been missed, and no other thickness was tried."], "caution": "The crystal's structure or ground state is in some doubt; see the notes after the results.", "structure": {"cell": {"a": 3.256, "c": 40.255}, "sites": [["Al", "6c", 0, 0, 0.0873], ["Al", "6c", 0, 0, 0.1893], ["Al", "6c", 0, 0, 0.3087], ["C", "3a", 0, 0, 0], ["C", "6c", 0, 0, 0.1349], ["N", "6c", 0, 0, 0.2637]], "relaxed_in": "r²SCAN", "starting_structure": "a measured one from the Crystallography Open Database", "slab": {"atoms": 11, "thickness_A": 13.4, "surface_cell": {"a": 3.26, "b": 3.26, "gamma": 120.0}}}, "values": {"surface_energy_J_per_m2": 1.18, "work_function_eV": 3.64, "tensile_surface_stress_averaged_over_directions_N_per_m": 2.6, "outer_atoms_move_out_from_slab_middle_A": {"Al": -0.07}}, "ground_state": {"method": "r²SCAN", "program": "dft", "energy_above_hull_meV_per_atom": 101, "magnetic_order": "none"}, "notes_on_the_results": {"notes": ["The remaining notes are on the crystal's structure and ground state.", "The ground state's bands, in r²SCAN, touch or overlap only slightly, and that functional can close a real gap."]}, "run_times": {"this_property": ["The learned potential PET-OMat, first guess at the structure, which DFT may not use (11 atoms): 9 s on 4 vCPUs (AMD EPYC).", "The learned potential PET-OMat, screening and relaxations of candidate slabs, 3 runs (at most 112 atoms): from 2.2 min (1 face) to 5.0 min (13 faces) on 16 vCPUs, summing to 9.6 min.", "r²SCAN relaxation in a fixed cell, 3 runs (cell with vacuum): from 4 s (11 atoms, 144 k-points, 3 steps) to 2.0 min (44 atoms, 36 k-points, 7 steps) on 16 vCPUs (AMD EPYC), summing to 3.1 min.", "r²SCAN single point (11 atoms, 289 k-points, cell with vacuum): 13 s on 4 vCPUs (Intel Xeon).", "r²SCAN single point, 5 runs: from 7 s (11 atoms, 1,445 k-points) to 78 s (44 atoms, 68 k-points, cell with vacuum) on 16 vCPUs, summing to 3.6 min.", "r²SCAN single point with band energies (11 atoms, 289 k-points, bands at 19 k-points, cell with vacuum): 15 s on 4 vCPUs (Intel Xeon).", "r²SCAN single point with band energies, 2 runs (44 atoms, 68 k-points, bands at 29 k-points, cell with vacuum): 71 to 87 s each on 16 vCPUs.", "Together these used 5.1 vCPU-hours.", "These runs were for 3 cuts of its faces together."]}}